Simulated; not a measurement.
{"formula": "EuCu2SiS4", "space_group": "I-42m", "property": "magnetic ground state among collinear orders", "method": {"name": "r²SCAN", "program": "dft", "known_error": "On compounds whose moments are Eu's in our tests, it told rightly whether a magnet has a net moment or is an antiferromagnet in 40 of 65, gave a net moment to 25 of the 51 antiferromagnets, and gave moments to all 6 that have no magnetic order. Its competing phases and elements may have used any of our builds. Put on one zero, their energies agreed within 0.13 meV per atom in nine of ten, but about one magnetic run in fifty ended in another state."}, "notes": ["The moments are spins alone, and a site's is that within a sphere whose radius is about 0.4 of its atom's shortest bond.", "r²SCAN can make the volume of a compound of divalent Eu 5% too small.", "r²SCAN puts europium's filled 4f states too high, so the real gap may be much wider than r²SCAN's."], "caution": "Some of these results are doubtful; see the notes after them.", "values": {"magnetic_order": "ferromagnetic", "kind_of_order_is_decided_in_this_method": false, "net_moment_μB_per_formula_unit": 7.0, "magnetisation_T": 0.53, "site_moments_μB": {"Eu": 6.85}, "list_of_orders": [{"order": "spins opposed in half of the Eu–Eu pairs at 5.96 Å and half at 6.20 Å", "energy_meV_per_magnetic_atom": -0.1}, {"order": "parallel spins", "energy_meV_per_magnetic_atom": 0}, {"order": "spins opposed in half of the Eu–Eu pairs at 5.96 Å and all at 6.20 Å", "energy_meV_per_magnetic_atom": 0.1}, {"order": "spins opposed in all of the Eu–Eu pairs at 5.96 Å and none at 6.20 Å", "energy_meV_per_magnetic_atom": 0.6}]}, "structure": {"cell": {"a": 6.195, "c": 8.073}, "sites": [["Eu", "2a", 0, 0, 0], ["Cu", "4d", 0, 0.5, 0.25], ["Si", "2b", 0, 0, 0.5], ["S", "8i", 0.1968, 0.1968, 0.3461]], "relaxed_in": "r²SCAN", "starting_structure": "a calculated one from the Alexandria database"}, "ground_state": {"method": "r²SCAN", "program": "dft", "energy_above_hull_meV_per_atom": 28}, "notes_on_the_results": {"notes": ["By their coarse meshes of k-points, the list's energies can be several meV off.", "The lowest orders that were compared lie within 1 meV per magnetic atom of each other, so in this method the crystal would order only below about 10 K, if at all, unless other pairs of spins couple more strongly.", "The magnetic order is undecided, since the lowest states are too close to rank with confidence. One of them has opposed spins and no net moment, and the values are for another. The pairs that S bridges at over 140° are Eu–S–Eu at 5.96 Å (147°).", "No state is clearly lower than this one, of those found from four collinear starts. The list's distances and energies, per Eu, are from rougher runs with fewer k-points, on the structure relaxed from parallel spins. With the full k-points, and relaxed only where that promised a gain, the best other state lies 0.1 meV per Eu lower. That is so slight that parallel spins are shown by convention. The gap depends on the order: in r²SCAN and on the same k-points, another state, with opposed spins and no net moment, has a gap that is 0.08 eV wider."]}}